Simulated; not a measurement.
{"formula": "Ni2IrPt", "space_group": "P4/mmm", "property": "magnetocrystalline anisotropy and orbital moments", "method": {"name": "r²SCAN with spin–orbit coupling, in the projected form, by second variation, summed by tetrahedra", "program": "dft", "known_error": "On 20 ferromagnetic metals in our tests, given their measured structures and orders, it had the measured easy direction for 16 and the anisotropy constant within a factor of two for 10, but another order can reverse its sign. r²SCAN has no unique form for spins that can tilt. On 60 random magnets with small cells, in the DFT code but with smearing, older PAW data and coarser k-meshes, the spin–orbit part in its multicollinear form, which we trust less, differed from the projected form's by a median of 21%, and had the other sign for 6. In the projected form, second variation came within 10% of self-consistent runs for 56 of the 58 of those that had both."}, "notes": ["With so heavy an element, second variation can be a third off a self-consistent result.", "The anisotropy is for 0 K, and includes the dipolar energy. We haven't tested the orbital moments against measurements.", "The remaining notes are on the crystal's structure and ground state.", "r²SCAN can give a metal moments that are too large, or that the real one lacks, and can choose the wrong order."], "values": {"anisotropy_constant_MJ_per_m3": -6.21, "anisotropy_energy_meV_per_magnetic_atom": -0.99, "easy_plane_at_right_angles_to": "c", "direction_is_clear_of_the_k_point_error": true, "orbital_moments_μB": {"spins along c": {"Ni": 0.043}, "spins along a": {"Ni": 0.014}}}, "structure": {"cell": {"a": 2.681, "c": 7.116}, "sites": [["Ni", "2g", 0, 0, 0.2437], ["Ir", "1c", 0.5, 0.5, 0], ["Pt", "1d", 0.5, 0.5, 0.5]], "relaxed_in": "r²SCAN", "starting_structure": "a calculated one from the Alexandria database"}, "ground_state": {"method": "r²SCAN", "program": "dft", "energy_above_hull_meV_per_atom": 36, "magnetic_order": "antiferromagnetic"}, "notes_on_the_results": {"notes": ["In the calculated order, spins are opposed in all of the Ni–Ni pairs at 2.68 Å and in all at 3.47 Å. The real crystal's pattern can be another.", "Spin–orbit coupling is added to the collinear state by second variation. In r²SCAN the spin moments within atomic spheres are Ni ±0.84 μB.", "The spins lie in the plane at right angles to c. Along c they cost 0.99 meV per magnetic atom more, so K = −6.21 MJ/m³, to within about 0.33 from the k-points and how they are summed.", "In meV per magnetic atom, the energy along a less that along c is made of −0.99 from spin–orbit coupling in second variation with smearing, +0.00 from removing the smearing and +0.00 from the dipolar fields between the atoms (without a sample's shape). Half the change in each element's spin–orbit energy is Ni +0.13, Ir −0.22, Pt −0.49. That splits what two elements cause together equally between them, and would add up to the first part if second order were exact. Here the shares add up to −0.58, which is far from it, so they are at best a rough guide to which element causes the anisotropy.", "Orbital moments are means over a site's atoms, projected on orthogonalised (Löwdin) atomic orbitals, in second variation, and positive where parallel to the atom's spin.", "The dipolar part is summed over the spin density of the run without spin–orbit coupling. It leaves out each atom's field on itself, taking an atom to be all the points that lie nearest to it.", "In its projected form, r²SCAN sees the spin density only along the direction that is being tested, so a tilt of the spins away from that direction has no exchange field.", "The finest k-mesh has 3,456 points. The directions' energies are summed on it by tetrahedra, which have no smearing but converge more slowly with the k-mesh. The density, the spin and orbital moments and the elements' shares have a Gaussian smearing of 0.1 eV. The PAW data and the cutoff, of 627 eV, are the defaults of the DFT code."]}, "run_times": {"this_property": ["r²SCAN single point (8 atoms, 432 k-points, spin-polarised): 38 s on 4 vCPUs (Intel Xeon).", "NumPy and SciPy, dipolar sum over the spin density: 5 s on 4 vCPUs (Intel Xeon).", "r²SCAN single point with force-theorem magnetic anisotropy, continued from the converged state (8 atoms, 432 k-points, 3,456-point k-mesh for the non-self-consistent bands, spin-polarised): 4.5 min on 4 vCPUs (Intel Xeon).", "Together these used 21 vCPU-minutes."]}}